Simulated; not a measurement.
{"formula": "NaTa3O8", "space_group": "Ibam", "property": "point defect", "of": {"defect": "interstitial H"}, "method": {"name": "DD-RSH-CAM supercell at one k-point, with the atoms held where r²SCAN left them after a search in PBEsol, and corrected for its size", "program": "VASP 6.6.1, with our DFT code for the band gap and the permittivities, and pydefect 0.10.1 for the correction", "known_error": "Hydrogen's levels were 0.13 eV from measured ones on average in eight semiconductors, though in wide gaps it came out deep where a shallow state is also seen."}, "notes": ["Charges from +1 to −1 were calculated, in a supercell of 96 atoms whose images lie 10.1 Å apart. There, at one mean-value k-point, away from Γ, VASP relaxed eleven defect structures with PBEsol, and then, with r²SCAN, the best at each charge that the defect held. A relaxation stops, often at its first step in the second functional, once it is predicted to gain under 4 meV more in the first or 8 meV in the second, and that gain is counted. One that runs out of steps may have up to 50 meV left. The size correction (after Kumagai and Oba) uses a static permittivity of 22 to 74 by axis.", "VASP then ran DD-RSH-CAM on three of the defect's structures and on the perfect cell, with the atoms held. Those are the states that were stable in r²SCAN or might become so, and the hybrid hasn't tested any other charge. The valence-band top is the perfect cell's highest level, moved by r²SCAN's step from its k-point to the true top, and the gap of 5.2 eV is DD-RSH-CAM's by our DFT code. These values leave out spin–orbit coupling, which hardly changes the ground state's gap. DD-RSH-CAM's share of exact exchange falls from 100% at short range to 19% at long range, which is the inverse of the crystal's electronic permittivity, and is half way between at 0.3 Å. Where a band edge is made of d levels whose shell isn't full, DD-RSH-CAM's gap can be far too wide: by 1 to 3 eV in the monoxides from MnO to NiO (Liu et al., 2020, J. Phys.: Condens. Matter 32, 015502). In our tests it is 0.7 eV too wide in TiO₂, whose shell is empty, and in LiCoO₂, whose cobalt has no moment, it is 6.5 eV where HSE06 gives 4.2.", "Only its likeliest places were calculated, so a lower one may have been missed. Only the nearest neighbours are listed, so longer bonds may be left out.", "The remaining notes are on the crystal's structure and ground state.", "A real form can lie above another if it is made at high pressure or temperature. DFT can also misrank two forms, as r²SCAN puts rutile above anatase, and hcp Co above bcc.", "In a wide-gap oxide of Ti, V, Nb, Ta, Mo or W, the gap in r²SCAN is typically 0 to 15% below the measured edge of absorption, by our tests."], "caution": "The crystal's structure or ground state is in some doubt; see the notes after the results.", "structure": {"cell": {"a": 7.244, "b": 10.411, "c": 7.024}, "sites": [["Na", "4a", 0, 0, 0.25], ["Ta", "4b", 0.5, 0, 0.25], ["Ta", "8j", 0.2395, 0.2628, 0], ["O", "8j", 0.0112, 0.8272, 0], ["O", "8j", 0.115, 0.4298, 0], ["O", "16k", 0.1947, 0.358, 0.2968]], "relaxed_in": "r²SCAN", "starting_structure": "a measured one from the Crystallography Open Database"}, "values": {"host_band_gap_eV": 5.22, "stable_charges": [1, -1], "transition_levels": [{"charges": "+1/-1", "above_valence_band_eV": 4.97, "below_conduction_band_eV": 0.25}]}, "ground_state": {"method": "r²SCAN", "program": "our DFT code", "energy_above_hull_meV_per_atom": 8, "magnetic_order": "none"}, "notes_on_the_results": {"notes": ["As the Fermi level rises through the gap, the defect's charge goes from +1 to −1. (+1/−1) lies 4.97 eV above the valence-band top and 0.25 eV below the conduction-band bottom. It takes more than one electron at once (negative U), and there the charge 0 lies 0.24 eV higher by a hydrogen-like estimate.", "Counting from the valence-band top, the study from r²SCAN's energies, in HSE06's gap of 4.2 eV, has (+1/−1) at 4.13 eV. That puts (+1/−1) 0.10 eV below HSE06's conduction-band bottom.", "At a charge of +1, it has 1 O at 0.99 Å. At a charge of −1, it has 1 Ta at 1.78 Å and 2 O at 2.05 to 2.07 Å.", "The remaining notes are on the crystal's structure and ground state.", "The crystal lies 8 meV per atom above another structure of this formula, one built by analogy with a form of LiTa₃O₈, in space group C2/c."]}, "run_times": {"this_property": ["Our DFT code, r²SCAN DFPT permittivity and Born charges with their ground state (24 atoms, 48 k-points, further k-points of its own for the field's response): 20 s on 4 vCPUs (AMD EPYC 9R45).", "Our DFT code, RPA@r²SCAN dielectric matrix at one q-point with its ground state (24 atoms, 4 k-points, 1,105 empty bands, 150 eV screening cutoff): 33 s on 16 vCPUs (Intel Xeon).", "Our DFT code, DD-RSH-CAM single point (24 atoms, 3×3×3 k-mesh): 33 s on 16 vCPUs (Intel Xeon).", "Our DFT code, DD-RSH-CAM's screened stand-in single point with band energies (24 atoms, 3×3×3 k-mesh, bands at 3 k-points): 65 s on 16 vCPUs (Intel Xeon).", "Our DFT code, r²SCAN single point (24 atoms, 48 k-points): 17 s on 4 vCPUs (Intel Xeon Platinum 8488C).", "Our DFT code, HSE06 single point with band energies (24 atoms, 3×3×3 k-mesh, bands at 3 k-points): 69 s on 16 vCPUs (Intel Xeon).", "Our DFT code, r²SCAN single point with band energies (24 atoms, 4×4×4 k-mesh, bands at 4 k-points): 18 s on 4 vCPUs (Intel Xeon).", "Our DFT code, r²SCAN DFPT Γ-point phonons, permittivity and Born charges with their ground state (24 atoms, 48 k-points, further k-points of its own for the field's response): 2.7 min on 4 vCPUs (Intel Xeon 6975P-C).", "pydefect, finite-size charge corrections, 16 runs: 2 to 3 s each on 4 vCPUs (AMD EPYC), summing to 43 s.", "Its runs, timed or not, include those on the perfect crystal, and the semilocal search for the defect's structures."]}}